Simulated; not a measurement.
{"formula": "Y3Rh8Pd", "space_group": "R3m", "property": "Bader charges", "method": {"name": "r²SCAN, with Bader's analysis of the density", "program": "our DFT code", "known_error": "In our tests on over 100 crystals, our DFT code's and VASP's mean charges of an element differed by 0.01 e in the median, and by about 0.3 e at most, in perchlorates, where our DFT code's match a calculation with all the electrons."}, "notes": ["Sites are numbered by element in the order of the structure's list, and are given only where an element's atoms differ by 0.05 e or more.", "A Bader charge is not an oxidation state: in a salt it's usually smaller, and in an alloy it also counts how the atoms share the space.", "Our own script averages the atoms' charges, and gives any maximum of the density on a bond between two like atoms of a non-metal or metalloid to those atoms.", "Electrons between the atoms, as in an electride, count as an atom's unless the density has a maximum there."], "caution": "The crystal's structure or ground state is in some doubt; see the notes after the results.", "structure": {"cell": {"a": 5.249, "c": 25.712}, "sites": [["Y", "3a", 0, 0, 0], ["Y", "3a", 0, 0, 0.1309], ["Y", "3a", 0, 0, 0.5179], ["Rh", "3a", 0, 0, 0.3183], ["Rh", "3a", 0, 0, 0.8189], ["Rh", "9b", 0.1669, 0.8331, 0.4015], ["Rh", "9b", 0.167, 0.833, 0.9027], ["Pd", "3a", 0, 0, 0.64]], "relaxed_in": "r²SCAN", "starting_structure": "a calculated one from the Alexandria database"}, "values": {"mean_charges_e": {"Y": 1.73, "Rh": -0.61, "Pd": -0.32}, "charges_of_unlike_sites_e": {"Y1": 1.77, "Y2": 1.7, "Y3": 1.71, "Rh1": -0.43, "Rh2": -0.75, "Rh3": -0.62, "Rh4": -0.61}, "mean_basin_volumes_Å3": {"Y": 14.2, "Rh": 17.9, "Pd": 18.6}}, "ground_state": {"method": "r²SCAN", "program": "our DFT code", "energy_above_hull_meV_per_atom": 59, "magnetic_order": "ferromagnetic", "kind_of_order_is_decided_in_this_method": false}, "notes_on_the_results": {"notes": ["The remaining notes are on the crystal's structure and ground state.", "The magnetic order is undecided, since the lowest states are too close to rank with confidence. DFT often gives a metal weak moments that the real one lacks, so this one's may not be real."]}, "run_times": {"this_property": ["Our DFT code, r²SCAN single point with Bader charges (12 atoms, 512 k-points, spin-polarised): 81 s on 16 vCPUs (Intel Xeon)."]}}